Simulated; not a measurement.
{"title": "HF turning OH into H₂O, with H₂O as the proton's relay, on amorphous HfO₂ with 6.7 OH per nm²", "sort": "an anion's removal by an acid", "process": "chemical etching, by neutral molecules or atoms in a vacuum, with no ions, light or solvent", "equation": "*Hf + *OH + HF(g) + H₂O(g) → *Hf–F + H₂O(g) + H₂O(g)", "notation": "A star marks an atom that is bound to the rest of the solid, a dot a dangling bond, and (g) one molecule or atom in the gas.", "surface": "amorphous HfO₂ with 6.7 OH per nm².", "molecules": ["HF, hydrogen fluoride", "H₂O, water"], "series": [{"series": "A molecule parts over two of the surface's atoms (the proton's relay: H₂O; the surface: amorphous HfO₂ with 6.7 OH per nm²; the atoms to which its halves are drawn: Hf and OH)", "what_changes": "the etchant", "here": "HF"}, {"series": "A molecule parts over two of the surface's atoms (the etchant: HF; the surface: amorphous HfO₂ with 6.7 OH per nm²; the atoms to which its halves are drawn: Hf and OH)", "what_changes": "the proton's relay", "here": "H₂O"}, {"series": "A molecule parts over two of the surface's atoms (the etchant: HF; the proton's relay: H₂O; the atoms to which its halves are drawn: a cation and OH)", "what_changes": "the surface and its site", "here": "amorphous HfO₂ with 6.7 OH per nm²; Hf and OH"}], "method": {"slab": "The slab was cut from a glass that the learned potential PET-MAD-S 1.6 quenched from the melt, and that r²SCAN+rVV10 relaxed to zero stress. Its lower part is held, and carries three split water molecules. That potential placed the water, and annealed the slab, and r²SCAN+rVV10 then chose among several forms. For this record DFT relaxed all but the 49 held atoms of the slab's 105 (Hf₂₈H₁₄O₆₃), in a periodic cell of 11.05 by 10.82 Å at 92° (1.19 nm²) that is 30 Å high.", "dft": "Plane-wave PAW DFT, with a cutoff of 570 eV (around which the plane waves fade out), the Γ point alone, Gaussian smearing of 0.01 eV and a dipole correction. Each gas is one molecule in a box, at the same cutoff. Structures were converged on r²SCAN+rVV10's own forces, to 0.03 eV/Å unless a doubt says otherwise, by our optimiser, in which a learned potential only chooses the next point. Each energy is then a single point with a search for lower electronic states, magnetic ones included. The values in HSE06-D3(BJ), rev-vdW-DF2, RPBE and ωB97M-V are such single points on r²SCAN+rVV10's structures, and not those methods' own minima or saddles. RPBE has no dispersion term, so can put a state that dispersion binds, as it does a large adsorbed molecule, far too high.", "search": "Paths were searched with the potential PET-MAD (PET-MAD-S 1.6, learned from r²SCAN without spin), with D3(BJ) added. From 16 choices of reacting atoms it relaxed 179 poses with the bonds half made, tried to climb from 28 of them to saddles, and drove the bonds from 16 other starts, and found 22 paths, repeats included. The choices were of these sorts: over two bonded atoms; over two atoms that aren't bonded. 9 of the lowest paths were then tried in DFT. The record gives one that runs downhill from the gas if there is one, and otherwise the lowest, preferring those without side reactions. Each saddle has a negative curvature in DFT, and was followed down on both sides. A lower path, or another reaction altogether, may exist. Any barrier between the gas and the path's start wasn't searched for in DFT. Beside those counts, a second search from 40 new starts, with another learned potential, offered DFT two further paths. The lowest product was also sought by a second search, from new starts.", "zero_point_terms": "They are harmonic, from the vibrations of 14 atoms at and around the reacting bonds, with all the others held.", "warnings": "The optimiser's points go through the program's interface for dynamics, which can warn of a trajectory's energy whenever the search jumps to an unrelated structure. A real change of electronic state at a given structure shows against its single point, and is then listed as a doubt."}, "known_errors": ["This sort of step hasn't been checked against measurements. Where 17 saddles from the same search were set against experiments, mostly for small molecules on silicon and metals, r²SCAN+rVV10's energy from the gas was off by 0.38 eV on average (70% of their mean size), and too low in 16.", "In a random 44 steps with a whole barrier, a harder search from another seed moved that by a mean 0.04 eV (3%), and lowered no highest saddle by over 0.05 eV, but in two it found only a barrier 0.3 or 0.5 eV (5 or 48%) higher. Of eight with a partial or stray path, it lowered one by 1.05 eV (75% of those barriers' mean). Of 11 with no barrier, it gave a saddle in one. ", "Energies are electronic ones, extrapolated to no smearing, with no zero-point, thermal or entropy terms and no spin–orbit coupling. They hold for this slab and coverage, and the slab's size wasn't varied for this case."], "doubts": ["This is one patch of 1.2 nm² of one glass, whose sites differ from each other and from other patches'.", "Some of these results are doubtful; see the notes after them."], "reacting_bonds": {"mechanism_searched": "The molecule's F goes to Hf. Its H goes to OH, which leaves as H₂O. The proton goes by way of H₂O, which takes it and gives up one of its own.", "site_and_mechanism": "over two bonded atoms", "bonds_to_form": ["Hf71–F106", "O108–H107", "O100–H109"], "bonds_to_break": ["F106–H107", "O108–H109"], "bonds_free_to_break_or_stay": ["O100–Hf71"]}, "outcome": "One saddle was found on the path. The step's largest rise is from the path's end to the products apart.", "values": [{"quantity": "barrier", "definition": "The energy of the saddle less that of the adsorbed complex. The path itself starts 0.34 eV above the latter, and no barrier between those two was calculated.", "eV": {"r²SCAN+rVV10": 0.37, "HSE06-D3(BJ)": 0.44, "rev-vdW-DF2": 0.37, "RPBE": 0.41, "ωB97M-V": 0.49}, "agreement": "The slab's 4 methods with dispersion span 0.12 eV, or 32% of r²SCAN+rVV10's value.", "zero_point_term_to_add_eV": {"r²SCAN+rVV10": -0.06}}, {"quantity": "saddle's energy from the gas", "definition": "The energy of the saddle less that of the reactants apart. It's negative where the saddle lies below the gas's level.", "eV": {"r²SCAN+rVV10": -1.38, "HSE06-D3(BJ)": -1.14, "rev-vdW-DF2": -1.17, "RPBE": -0.34, "ωB97M-V": -1.11}, "agreement": "The slab's 4 methods with dispersion agree on the sign, and span 0.27 eV, or 20% of r²SCAN+rVV10's value. RPBE, without dispersion, has the same sign as r²SCAN+rVV10.", "zero_point_term_to_add_eV": {"r²SCAN+rVV10": 0.1}}, {"quantity": "reverse barrier", "definition": "The energy of the saddle less that of the path's end.", "eV": {"r²SCAN+rVV10": 0.47, "HSE06-D3(BJ)": 0.49, "rev-vdW-DF2": 0.39, "RPBE": 0.37, "ωB97M-V": 0.58}, "agreement": "The slab's 4 methods with dispersion span 0.19 eV, or 40% of r²SCAN+rVV10's value.", "zero_point_term_to_add_eV": {"r²SCAN+rVV10": -0.13}}, {"quantity": "largest rise", "definition": "Each method's own largest rise from one state to a later one, between the reactants and the products, among the states that it calculated. In r²SCAN+rVV10 it's from the path's end to the products apart. In r²SCAN+rVV10 its surface after the step lies 0.17 eV above the lowest product found, so a better way to the gas may need up to that much less.", "eV": {"r²SCAN+rVV10": 1.27, "HSE06-D3(BJ)": 1.08, "rev-vdW-DF2": 1.02, "RPBE": 0.41, "ωB97M-V": 1.14}, "agreement": "The slab's 4 methods with dispersion span 0.25 eV, or 20% of r²SCAN+rVV10's value.", "zero_point_term_to_add_eV": {"r²SCAN+rVV10": -0.23}}, {"quantity": "adsorption energy", "definition": "The energy of the adsorbed complex less that of the reactants apart. It's negative where the gas binds, before it reacts. Only places near the reacting sites were searched.", "eV": {"HSE06-D3(BJ)": -1.59, "rev-vdW-DF2": -1.54, "RPBE": -0.75, "ωB97M-V": -1.6}, "zero_point_term_to_add_eV": {"r²SCAN+rVV10": 0.16}}, {"quantity": "reaction energy", "definition": "The energy of the products apart less that of the reactants apart. It's negative where the step releases energy. The surface after was relaxed from this path's end, and may not be in its lowest form.", "eV": {"r²SCAN+rVV10": -0.58, "HSE06-D3(BJ)": -0.55, "rev-vdW-DF2": -0.54, "RPBE": -0.64, "ωB97M-V": -0.54}, "agreement": "The slab's 4 methods with dispersion agree on the sign, and span 0.04 eV, or 7% of r²SCAN+rVV10's value. RPBE, without dispersion, has the same sign as r²SCAN+rVV10.", "zero_point_term_to_add_eV": {"r²SCAN+rVV10": 0.0}}, {"quantity": "reaction energy to the lowest product found", "definition": "The same equation's energy, to the lowest product of a separate search over sites and conformers, which a learned potential proposed and DFT relaxed. No path to that product was calculated. This case's series take this value. Its route or site: over two bonded atoms. In it Hf55 is bonded to F106, O70, O81, O97, O94, O72 and O51; F106 is bonded to Hf55.", "eV": {"r²SCAN+rVV10": -0.75, "HSE06-D3(BJ)": -0.72, "rev-vdW-DF2": -0.72, "RPBE": -0.8, "ωB97M-V": -0.73}, "agreement": "The slab's 4 methods with dispersion agree on the sign, and span 0.03 eV, or 4% of r²SCAN+rVV10's value. RPBE, without dispersion, has the same sign as r²SCAN+rVV10."}, {"quantity": "reaction energy before anything leaves", "definition": "The energy of the path's end less that of the reactants apart.", "eV": {"r²SCAN+rVV10": -1.84, "HSE06-D3(BJ)": -1.63, "rev-vdW-DF2": -1.56, "RPBE": -0.71, "ωB97M-V": -1.68}, "agreement": "The slab's 4 methods with dispersion agree on the sign, and span 0.28 eV, or 15% of r²SCAN+rVV10's value. RPBE, without dispersion, has the same sign as r²SCAN+rVV10.", "zero_point_term_to_add_eV": {"r²SCAN+rVV10": 0.23}}, {"quantity": "desorption energy of what leaves", "definition": "The energy of the products apart less that of the path's end. It includes the surface's relaxation afterwards, and no barrier to it was searched for. In r²SCAN+rVV10 its surface after the step lies 0.17 eV above the lowest product found, so a better way to the gas may need up to that much less.", "eV": {"r²SCAN+rVV10": 1.27, "HSE06-D3(BJ)": 1.08, "rev-vdW-DF2": 1.02, "RPBE": 0.07, "ωB97M-V": 1.14}, "agreement": "The slab's 4 methods with dispersion agree on the sign, and span 0.25 eV, or 20% of r²SCAN+rVV10's value. RPBE, without dispersion, has the same sign as r²SCAN+rVV10.", "zero_point_term_to_add_eV": {"r²SCAN+rVV10": -0.23}}], "rate_constants": {"about": "log₁₀ of rates in s⁻¹ over one saddle at one site, by harmonic transition-state theory. Each takes its method's energies, and r²SCAN+rVV10's quantum vibrations of the atoms that the zero-point terms cover, with those under 50 cm⁻¹ raised to that. The spread is that of the methods with dispersion. It isn't the whole error, since tunnelling, other paths, anharmonic motion and the other atoms' entropy are left out. None is given where a barrier is too low for the theory, or from a molecule that the method binds by under 3kT. They haven't been checked against measurements, and aren't rates of growth or etching.", "tables": [{"of": "From the adsorbed complex over the saddle. The molecule can desorb instead, so this doesn't rank gases by how readily they react. The products lie above this saddle, so the whole step can be far slower.", "rates": [{"celsius": 25, "log10_per_second": {"r²SCAN+rVV10": 7.3, "HSE06-D3(BJ)": 6.1, "rev-vdW-DF2": 7.3, "RPBE": 6.7, "ωB97M-V": 5.3}, "spread_in_decades": 2.0}, {"celsius": 250, "log10_per_second": {"r²SCAN+rVV10": 9.6, "HSE06-D3(BJ)": 8.9, "rev-vdW-DF2": 9.6, "RPBE": 9.2, "ωB97M-V": 8.4}, "spread_in_decades": 1.2}, {"celsius": 600, "log10_per_second": {"r²SCAN+rVV10": 10.8, "HSE06-D3(BJ)": 10.3, "rev-vdW-DF2": 10.8, "RPBE": 10.5, "ωB97M-V": 10.1}, "spread_in_decades": 0.7}]}, {"of": "Backwards from the path's end over the saddle. The molecule can desorb instead, so this doesn't rank gases by how readily they react.", "rates": [{"celsius": 25, "log10_per_second": {"r²SCAN+rVV10": 6.7, "HSE06-D3(BJ)": 6.4, "rev-vdW-DF2": 8.0, "RPBE": null, "ωB97M-V": 4.8}, "spread_in_decades": 3.2}, {"celsius": 250, "log10_per_second": {"r²SCAN+rVV10": 9.1, "HSE06-D3(BJ)": 8.9, "rev-vdW-DF2": 9.8, "RPBE": null, "ωB97M-V": 8.0}, "spread_in_decades": 1.8}, {"celsius": 600, "log10_per_second": {"r²SCAN+rVV10": 10.3, "HSE06-D3(BJ)": 10.2, "rev-vdW-DF2": 10.7, "RPBE": null, "ωB97M-V": 9.7}, "spread_in_decades": 1.0}]}]}, "notes": ["In the potential, 2 of the 22 paths that were found reached the product with no saddle."], "states": {"about": "All of these are r²SCAN+rVV10's, unless a key names another method. An atom's number is its place in the cell, and a bonded neighbour is any atom within about 1.3 times the sum of the covalent radii, which at a saddle can be a mere contact. Energies count from the surface before the step, with any arriving gas far away. An imaginary wavenumber is from DFT's curvature along a direction that the optimiser's model gave, so its size is a lower limit. Stiff vibrations are the harmonic ones above 1300 cm⁻¹, of the atoms around the reacting bonds alone. A slab's gap and edges are those of the whole thin slab at its k-points, surface states and underside included, so they aren't the material's own. Where a molecule has no bound empty level, its LUMO is a state of its box. The dipole is the whole cell's, and is positive where its positive end is on top.", "in_order": [{"state": "the surface before the step", "is": "a minimum", "lengths_Å": {"O100–Hf71": 2.0}, "stiff_vibrations_per_cm": [1321, 2604, 3673], "bonded_neighbours_Å": {"Hf71": "O100 2.00, O56 2.04, O80 2.06, O70 2.12, O67 2.20, O61 2.25", "O100": "H101 0.97, Hf71 2.00"}, "bader_charges_e": {"Hf71": 2.71, "O100": -1.28}, "gap_eV": {"r²SCAN+rVV10": 4.29, "HSE06-D3(BJ)": 5.31}, "band_edges_from_the_vacuum_eV": {"r²SCAN+rVV10": {"highest_filled": -5.69, "lowest_empty": -1.4}, "HSE06-D3(BJ)": {"highest_filled": -6.39, "lowest_empty": -1.07}}, "dipole_e_Å": 0.45}, {"state": "the first arriving gas", "is": "a molecule of HF", "lengths_Å": {"F106–H107": 0.92}, "stiff_vibrations_per_cm": [4095], "bonded_neighbours_Å": {"F106": "H107 0.92", "H107": "F106 0.92"}, "bader_charges_e": {"F106": -0.72, "H107": 0.72}, "homo_lumo_gap_eV": {"r²SCAN+rVV10": 9.73, "HSE06-D3(BJ)": 10.74}}, {"state": "the second arriving gas", "is": "a molecule of H₂O", "lengths_Å": {"O108–H109": 0.96}, "stiff_vibrations_per_cm": [1643, 3811, 3912], "bonded_neighbours_Å": {"O108": "H109 0.96, H110 0.96", "H109": "O108 0.96"}, "bader_charges_e": {"O108": -1.14, "H109": 0.57}, "homo_lumo_gap_eV": {"r²SCAN+rVV10": 7.22, "HSE06-D3(BJ)": 7.97}}, {"state": "the adsorbed complex", "is": "a minimum off the path, the lowest that was found with the gas whole, which may lie at another site", "lengths_Å": {"O108–H107": 1.36, "F106–H107": 1.04, "O108–H109": 0.97, "F106–Hf73": 2.29, "H110–O75": 1.68}, "stiff_vibrations_per_cm": [1316, 1362, 1652, 1957, 2647, 2953, 3678, 3774], "bonded_neighbours_Å": {"Hf73": "O59 2.01, O63 2.07, O76 2.08, O77 2.11, O66 2.21, O67 2.27, F106 2.29", "O75": "Hf60 2.15, Hf79 2.16, Hf64 2.31", "F106": "H107 1.04, Hf73 2.29", "H107": "F106 1.04", "O108": "H109 0.97, H110 1.01", "H109": "O108 0.97", "H110": "O108 1.01"}, "bader_charges_e": {"Hf73": 2.73, "O75": -1.38, "F106": -0.79, "H107": 0.72, "O108": -1.23, "H109": 0.6, "H110": 0.64, "sum over the atoms from the gas": -0.04}, "gap_eV": {"r²SCAN+rVV10": 4.39, "HSE06-D3(BJ)": 5.42}, "dipole_e_Å": 0.45, "other_bonds_since_the_reactants": "Hf73–F106 formed"}, {"state": "the path's start", "is": "a minimum", "energy_eV": -1.41, "lengths_Å": {"Hf71–F106": 2.4, "O108–H107": 1.39, "O100–H109": 1.65, "F106–H107": 1.03, "O108–H109": 1.01, "O100–Hf71": 2.09}}, {"state": "the saddle", "is": "a saddle", "energy_eV": -1.38, "lengths_Å": {"Hf71–F106": 2.27, "O108–H107": 1.19, "O100–H109": 1.39, "F106–H107": 1.16, "O108–H109": 1.1, "O100–Hf71": 2.15}, "angles_deg": {"H107–F106–Hf71": 102, "O100–Hf71–F106": 75, "F106–H107–O108": 162, "H109–O108–H107": 89, "O108–H109–O100": 160, "Hf71–O100–H109": 101}, "imaginary_wavenumber_per_cm": 474, "stiff_vibrations_per_cm": [1315, 1444, 1600, 1669, 2010, 2577, 3518, 3812], "bonded_neighbours_Å": {"Hf71": "O56 2.07, O80 2.07, O70 2.09, O100 2.15, O61 2.21, O67 2.23, F106 2.27", "O100": "H101 0.98, Hf71 2.15", "F106": "H107 1.16, Hf71 2.27", "H107": "F106 1.16, O108 1.19", "O108": "H110 0.96, H109 1.10, H107 1.19", "H109": "O108 1.10"}, "bader_charges_e": {"Hf71": 2.75, "O100": -1.28, "F106": -0.78, "H107": 0.68, "O108": -1.2, "H109": 0.64}, "gap_eV": {"r²SCAN+rVV10": 4.27, "HSE06-D3(BJ)": 5.25}, "dipole_e_Å": 0.4}, {"state": "the path's end", "is": "a minimum", "energy_eV": -1.84, "lengths_Å": {"Hf71–F106": 2.05, "O108–H107": 0.98, "O100–H109": 0.99, "F106–H107": 1.77, "O108–H109": 1.74, "O100–Hf71": 2.32}, "stiff_vibrations_per_cm": [1308, 1619, 1686, 2567, 3048, 3265, 3517, 3841], "bonded_neighbours_Å": {"Hf71": "F106 2.05, O80 2.07, O70 2.09, O56 2.12, O61 2.19, O67 2.22, O100 2.32", "O100": "H109 0.99, H101 1.00, Hf71 2.32", "F106": "Hf71 2.05", "H107": "O108 0.98", "O108": "H110 0.96, H107 0.98", "H109": "O100 0.99"}, "bader_charges_e": {"Hf71": 2.77, "O100": -1.27, "F106": -0.79, "H107": 0.64, "O108": -1.21, "H109": 0.63}, "gap_eV": {"r²SCAN+rVV10": 4.29, "HSE06-D3(BJ)": 5.29}, "dipole_e_Å": 0.34}, {"state": "the surface after the step", "is": "a minimum", "lengths_Å": {"Hf71–F106": 1.97}, "stiff_vibrations_per_cm": [1324, 2589], "bonded_neighbours_Å": {"Hf71": "F106 1.97, O56 2.04, O80 2.05, O70 2.10, O61 2.20, O67 2.20", "F106": "Hf71 1.97"}, "bader_charges_e": {"Hf71": 2.74, "F106": -0.76}, "gap_eV": {"r²SCAN+rVV10": 4.32, "HSE06-D3(BJ)": 5.38}, "band_edges_from_the_vacuum_eV": {"r²SCAN+rVV10": {"highest_filled": -5.98, "lowest_empty": -1.66}, "HSE06-D3(BJ)": {"highest_filled": -6.68, "lowest_empty": -1.3}}, "dipole_e_Å": 0.28}, {"state": "the first leaving gas", "is": "a molecule of H₂O", "lengths_Å": {"O100–H109": 0.96}, "stiff_vibrations_per_cm": [1642, 3812, 3912], "bonded_neighbours_Å": {"O100": "H101 0.96, H109 0.96", "H109": "O100 0.96"}, "bader_charges_e": {"O100": -1.14, "H109": 0.57}, "homo_lumo_gap_eV": {"r²SCAN+rVV10": 7.22, "HSE06-D3(BJ)": 7.97}}, {"state": "the second leaving gas", "is": "a molecule of H₂O", "lengths_Å": {"O108–H107": 0.96}, "stiff_vibrations_per_cm": [1642, 3812, 3913], "bonded_neighbours_Å": {"H107": "O108 0.96", "O108": "H107 0.96, H110 0.96"}, "bader_charges_e": {"H107": 0.57, "O108": -1.14}, "homo_lumo_gap_eV": {"r²SCAN+rVV10": 7.22, "HSE06-D3(BJ)": 7.97}}]}, "structures": {"about": "Positions in Å of the reacting groups and the atoms that hold them, with the vacuum along +z. The minima and saddles are r²SCAN+rVV10's. The slab is periodic in its plane, so two bonded atoms may be printed a cell apart.", "the path's start": "O56 6.77 6.86 13.49; O61 8.28 4.71 14.77; O67 7.94 8.76 14.85; O70 5.81 5.39 15.77; Hf71 7.43 6.67 15.42; O80 9.48 6.87 15.61; O100 6.54 7.81 16.93; H101 5.91 7.27 17.45; F106 8.03 5.55 17.47; H107 8.36 6.35 18.03; O108 8.51 7.60 18.61; H109 7.76 7.95 18.03; H110 9.32 8.00 18.28", "the saddle": "O56 6.78 6.85 13.49; O61 8.28 4.72 14.77; O67 7.94 8.76 14.87; O70 5.79 5.41 15.75; Hf71 7.44 6.66 15.44; O80 9.49 6.87 15.59; O100 6.47 7.85 16.94; H101 5.82 7.29 17.42; F106 7.97 5.66 17.41; H107 8.27 6.56 18.08; O108 8.28 7.64 18.57; H109 7.47 7.95 17.90; H110 9.09 8.10 18.31", "the path's end": "O56 6.80 6.84 13.48; O61 8.28 4.72 14.78; O67 7.91 8.73 14.92; O70 5.78 5.44 15.71; Hf71 7.48 6.64 15.48; O80 9.53 6.86 15.57; O100 6.19 7.92 16.93; H101 5.68 7.24 17.47; F106 7.83 5.94 17.38; H107 8.57 7.35 18.16; O108 8.43 8.29 18.37; H109 6.92 8.22 17.53; H110 9.24 8.75 18.11"}, "notes_on_the_results": {"doubts": ["In the adsorbed complex, from which the barrier counts, the gas is bonded to Hf73 and not to the reacting site."]}, "run_times": ["search for the step's paths with the learned potential PET-MAD and D3(BJ) (110 atoms): 3,741 s on 16 vCPUs (AMD EPYC).", "starts for a second search with the learned potential PET-MAD and D3(BJ) (110 atoms): 238 s on 8 vCPUs (Intel Xeon).", "searches for saddles and their ends with a learned potential, and not DFT (110 atoms): 114 s on one shared H100.", "single points on a second search's paths with the learned potential PET-MAD and D3(BJ) (110 atoms): 226 s on 4 vCPUs (AMD EPYC).", "r²SCAN+rVV10 relaxation, with the learned potential PET-MAD choosing the steps, 14 runs (104 to 110 atoms): 44 to 149 s each on 16 vCPUs (AMD EPYC, Intel Xeon, Intel Xeon 6975P-C).", "r²SCAN+rVV10 single point, with a search for lower electronic states, 17 runs (104 to 110 atoms): 95 to 418 s each on 16 vCPUs (AMD EPYC, AMD EPYC 9755, Intel Xeon).", "r²SCAN+rVV10 relaxation of a molecule in the DFT code, with the learned potential PET-MAD choosing the steps, 4 runs (2 to 3 atoms): 11 to 26 s each on 8 vCPUs (AMD EPYC).", "r²SCAN+rVV10 single point of a molecule in the DFT code, with a search for lower electronic states, 4 runs (2 to 3 atoms): 12 to 20 s each on 8 vCPUs (AMD EPYC).", "r²SCAN+rVV10 search for saddles and their ends in the DFT code, with the learned potential PET-MAD choosing the steps (110 atoms): 3,398 s on 16 vCPUs (AMD EPYC).", "search for the lowest product with the learned potential PET-MAD and D3(BJ), 2 runs (107 to 110 atoms): 379 to 448 s each on 16 vCPUs (AMD EPYC).", "first guesses at the step's saddles with the learned potential PET-MAD and D3(BJ) (107 atoms): 282 s on 16 vCPUs (Intel Xeon).", "relaxations with a learned potential, and not DFT (104 atoms): 27 s on one shared H100.", "checks of the proposed structures with the learned potential PET-MAD and D3(BJ) (107 atoms): 43 s on 8 vCPUs (AMD EPYC).", "relaxations with the learned potential PET-MAD and D3(BJ) (104 atoms): 71 s on 8 vCPUs (AMD EPYC).", "rev-vdW-DF2 single point, with a search for lower electronic states, 2 runs (104 to 105 atoms): 61 to 77 s each on 16 vCPUs (AMD EPYC).", "RPBE single point, with a search for lower electronic states, 2 runs (104 to 105 atoms): 48 to 230 s each on 16 vCPUs (AMD EPYC, Intel Xeon).", "HSE06-D3(BJ) single point, with a search for lower electronic states (104 atoms): 951 s on 16 vCPUs (Intel Xeon).", "ωB97M-V single point, with a search for lower electronic states (104 atoms): 1,496 s on 16 vCPUs (AMD EPYC).", "rev-vdW-DF2 single point of a molecule in the DFT code, with a search for lower electronic states, 4 runs (2 to 3 atoms): 9 to 22 s each on 8 vCPUs (AMD EPYC).", "RPBE single point of a molecule in the DFT code, with a search for lower electronic states, 4 runs (2 to 3 atoms): 6 to 13 s each on 8 vCPUs (AMD EPYC).", "HSE06-D3(BJ) single point of a molecule in the DFT code, with a search for lower electronic states, 4 runs (2 to 3 atoms): 12 to 16 s each on 8 vCPUs (AMD EPYC).", "ωB97M-V single point of a molecule in the DFT code, with a search for lower electronic states, 4 runs (2 to 3 atoms): 30 to 57 s each on 8 vCPUs (AMD EPYC).", "HSE06-D3(BJ) single point, with a search for lower electronic states (105 atoms): 17 s on one H200.", "ωB97M-V single point, with a search for lower electronic states (105 atoms): 40 s on one H100.", "rev-vdW-DF2 single points on 4 structures in the DFT code, with a search for lower electronic states (110 atoms): 344 s on 16 vCPUs (AMD EPYC).", "RPBE single points on 4 structures in the DFT code, with a search for lower electronic states (110 atoms): 277 s on 16 vCPUs (AMD EPYC).", "HSE06-D3(BJ) single points on 4 structures in the DFT code, with a search for lower electronic states (110 atoms): 71 s on one H200.", "ωB97M-V single points on 4 structures in the DFT code, with a search for lower electronic states (110 atoms): 168 s on one H100.", "r²SCAN+rVV10 force constants by finite differences in the DFT code, 5 runs (104 to 110 atoms): 546 to 1,156 s each on 16 vCPUs (AMD EPYC).", "r²SCAN+rVV10 force constants by finite differences in the DFT code, 4 runs (2 to 3 atoms): 25 to 65 s each on 8 vCPUs (AMD EPYC)."]}